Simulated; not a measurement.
{"formula": "SrAl2GeO6", "space_group": "C2/c", "property": "Seebeck coefficient against doping and temperature", "of": {"carriers": "electrons"}, "method": {"name": "Boltzmann equation at a constant relaxation time, on r²SCAN's bands with spin–orbit coupling", "program": "The DFT code and BoltzTraP2 26.3.1", "known_error": "In our only tests with gaps over 1 eV in r²SCAN, on three oxides and TiCoSb, whose gaps reach 2.2 eV, it fell short of all 14 measured coefficients, typically by a third."}, "notes": ["BoltzTraP2 interpolated the bands from 156 k-points that symmetry leaves distinct, and misses further points near the edges by about 1 meV.", "Each mass is that of one parabolic band with as many electrons and the same conductivity or Seebeck coefficient.", "The values without an axis are for grains of all orientations side by side. In so low a symmetry the axes are the conductivity's principal ones, which are found anew at each doping and temperature.", "While one sign of carrier conducts, the coefficient depends on how the relaxation time changes with energy, and not on its length. The second set of values has scattering in proportion to the density of states, which in doped crystals missed measurements by more, nearly always falling short, and sometimes had the wrong sign.", "The highest power factor is sought among the dopings of 10¹⁷ to 10²¹ per cm³ that give the coefficient the carriers' own sign, and leave the Fermi level within 0.5 eV of the gap.", "Doping only moves the Fermi level in the static crystal's bands, which is crude at 10²¹ per cm³. Phonon drag and polarons are left out, and whether the crystal can be so doped or so heated isn't calculated.", "The remaining notes are on the crystal's structure and ground state.", "The gap in r²SCAN is typically 20 to 30% too narrow, by our tests."], "caution": "Some of these results are doubtful; see the notes after them.", "structure": {"cell": {"a": 9.625, "b": 10.931, "c": 5.618, "beta": 110.07}, "sites": [["Sr", "4e", 0, 0.1542, 0.25], ["Al", "8f", 0.2362, 0.08, 0.8419], ["Ge", "4e", 0, 0.6947, 0.25], ["O", "8f", 0.0779, 0.3739, 0.0439], ["O", "8f", 0.1354, 0.2117, 0.698], ["O", "8f", 0.179, 0.0229, 0.0849]], "relaxed_in": "r²SCAN", "starting_structure": "a calculated one from the Alexandria database"}, "values": {"net_doping_per_cm3": [1e+18, 1e+19, 1e+20, 1e+21], "seebeck_coefficient_microvolt_per_K": {"300 K": [-389, -200, -62, null], "600 K": [-480, -284, -114, null], "900 K": [-533, -336, -155, null]}, "seebeck_coefficient_with_scattering_by_density_of_states_microvolt_per_K": {"300 K": [-340, -158, -39, null], "600 K": [-431, -238, -78, null], "900 K": [-483, -287, -112, null]}, "seebeck_coefficient_by_axis_microvolt_per_K": {"best conducting": {"300 K": [-390, -200, -62, null], "600 K": [-480, -285, -114, null], "900 K": [-534, -337, -155, null]}, "second": {"300 K": [-389, -200, -62, null], "600 K": [-479, -284, -114, null], "900 K": [-533, -336, -154, null]}, "third": {"300 K": [-389, -200, -62, null], "600 K": [-480, -284, -114, null], "900 K": [-533, -336, -155, null]}}, "conductivity_over_relaxation_time_1e18_per_ohm_m_s": {"300 K": [0.062, 0.62, 5.9, null], "600 K": [0.061, 0.6, 5.8, null], "900 K": [0.059, 0.59, 5.7, null]}, "conductivity_over_relaxation_time_by_axis_1e18_per_ohm_m_s": {"best conducting": {"300 K": [0.066, 0.65, 6.3, null], "600 K": [0.064, 0.64, 6.2, null], "900 K": [0.062, 0.62, 6.0, null]}, "second": {"300 K": [0.061, 0.61, 5.8, null], "600 K": [0.059, 0.59, 5.7, null], "900 K": [0.057, 0.57, 5.5, null]}, "third": {"300 K": [0.06, 0.6, 5.7, null], "600 K": [0.058, 0.58, 5.6, null], "900 K": [0.057, 0.56, 5.5, null]}}, "fermi_level_above_the_conduction_band_bottom_eV": {"300 K": [-0.05, 0.02, 0.17, null], "600 K": [-0.16, -0.03, 0.15, null], "900 K": [-0.29, -0.1, 0.13, null]}, "conductivity_mass_in_electron_masses": {"300 K": [0.45, 0.46, 0.48, null], "600 K": [0.47, 0.47, 0.48, null], "900 K": [0.48, 0.48, 0.5, null]}, "seebeck_mass_in_electron_masses": {"300 K": [0.44, 0.45, 0.45, null], "600 K": [0.45, 0.45, 0.46, null], "900 K": [0.45, 0.45, 0.46, null]}, "highest_power_factor_over_relaxation_time_1e10_W_per_m_K2_s": {"300 K": 2.8, "600 K": 7.7, "900 K": 14}, "doping_at_that_power_factor_per_cm3": {"300 K": 3e+19, "600 K": 7e+19, "900 K": 1e+20}, "seebeck_coefficient_at_that_power_factor_microvolt_per_K": {"300 K": -129, "600 K": -136, "900 K": -134}, "gap_of_these_bands_eV": 4.49}, "ground_state": {"method": "r²SCAN", "program": "dft", "energy_above_hull_meV_per_atom": 60, "magnetic_order": "none"}, "notes_on_the_results": {"notes": ["The bands have a gap of 4.49 eV, against a gap of 4.49 eV without spin–orbit coupling.", "Within 0.3 eV of their bottom, the conduction bands have minima at Γ (one valley).", "A null Seebeck coefficient at one doping is where the Fermi level would lie over 0.5 eV beyond the gap, which wasn't calculated."]}, "run_times": {"this_property": ["r²SCAN+SOC single point with band energies, 3 runs (20 atoms, 36 k-points): from 33 s (bands at 42 k-points) to 80 s (bands at 108 k-points) on 16 vCPUs (Intel Xeon), summing to 2.6 min.", "BoltzTraP2, band interpolation and Boltzmann transport (20 atoms, 14 bands, 156 irreducible k-points): 6 s on 4 vCPUs (AMD EPYC).", "BoltzTraP2, band interpolation and search for valleys (20 atoms, 14 bands, 156 irreducible k-points): 3 s on 4 vCPUs (AMD EPYC).", "Together these used 42 vCPU-minutes."]}}